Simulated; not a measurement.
{"formula": "HgSb4S8", "space_group": "C2/c", "property": "a calculation that gave no result", "of": "the gap in a hybrid whose exact exchange follows the crystal's screening at every distance", "method": {"name": "a range-separated dielectric-dependent hybrid, starting from the crystal as relaxed in r²SCAN+rVV10", "program": "dft", "in_general": "DD-RSH-CAM (Chen et al., 2018, Phys. Rev. Materials 2, 073803) has full exact exchange at short range, and at long range a share 1/ε∞, by r²SCAN. Elements beyond Ni bring spin–orbit coupling, except beside some lanthanides. Zero-point motion is omitted. On 37 semiconductors without O or Cu, at measured cells, its mean error was 0.16 eV, and plain HSE06's 0.22. Many oxides' gaps are 0.5 to 1 eV too wide. The DFT code gives the permittivity, the screening and the levels. Our own scripts fit the range, and find the band edges, taking levels between the k-mesh's points from a like hybrid of shorter range."}, "notes": ["Its times may leave out other runs that it had begun."], "structure": {"cell": {"a": 21.714, "b": 3.926, "c": 30.305, "beta": 104.1}, "sites": [["Hg", "4a", 0, 0, 0], ["Hg", "4e", 0, 0.5022, 0.25], ["Sb", "8f", 0.0745, 0.0202, 0.8693], ["Sb", "8f", 0.0746, 0.4828, 0.1193], ["Sb", "8f", 0.2142, 0.4727, 0.0423], ["Sb", "8f", 0.2142, 0.0449, 0.7921], ["S", "8f", 0.0387, 0.0023, 0.672], ["S", "8f", 0.0387, 0.4982, 0.4221], ["S", "8f", 0.0924, -0.0022, 0.5596], ["S", "8f", 0.0923, 0.4999, 0.3096], ["S", "8f", 0.1822, 0.4846, 0.2286], ["S", "8f", 0.1823, 0.0059, 0.9787], ["S", "8f", 0.2225, 0.0103, 0.6486], ["S", "8f", 0.2224, 0.4933, 0.8986]], "relaxed_in": "r²SCAN+rVV10", "starting_structure": "a measured one from the Crystallography Open Database"}, "notes_on_the_results": {"notes": ["The run of DD-RSH-CAM didn't finish."]}, "run_times": {"this_calculation": ["r²SCAN DFPT permittivity and Born charges with their ground state (52 atoms, 27 k-points, further k-points of its own for the field's response): 14 min on 16 vCPUs (Intel Xeon).", "RPA@r²SCAN dielectric matrix at one q-point with its ground state (52 atoms, 3 k-points, 5,227 empty bands, 100 eV screening cutoff): 30 min on 16 vCPUs (AMD EPYC).", "DD-RSH-CAM single point (52 atoms, 12 k-points): 10 min on 32 vCPUs (AMD EPYC).", "DD-RSH-CAM's screened stand-in single point with band energies, unfinished (52 atoms, 12 k-points, bands at 3 k-points): 20 h on 32 vCPUs (AMD EPYC).", "Together these used 657 vCPU-hours."]}}